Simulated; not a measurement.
{"formula": "Cu(C4H4N2)(HCO2)(NO3)", "space_group": "Pnma", "property": "a calculation that gave no result", "of": {"calculation": "the peeling of one layer"}, "method": {"name": "the peeling of one layer, for the crystal as relaxed in r²SCAN+rVV10", "program": "The DFT code for the ground state"}, "notes": ["The remaining notes are on the crystal's structure and ground state.", "Without a U, the gap in r²SCAN+rVV10 of a compound with moments on an open d shell can be several times too narrow.", "r²SCAN+rVV10 can choose the wrong magnetic order, or give one to a crystal that really has none."], "caution": "Some of these results are doubtful; see the notes after them.", "structure": {"cell": {"a": 7.657, "b": 6.66, "c": 14.728}, "sites": [["Cu", "4c", 0.1162, 0.25, 0.1796], ["C", "4c", 0.2837, 0.25, 0.3598], ["C", "8d", 0.0685, 0.6462, 0.2608], ["C", "8d", 0.1294, 0.6459, 0.1075], ["O", "4c", 0.0192, 0.25, 0.5317], ["O", "4c", 0.2361, 0.25, 0.9574], ["O", "4c", 0.2959, 0.25, 0.2741], ["O", "4c", 0.3607, 0.25, 0.0905], ["O", "4c", 0.418, 0.25, 0.4088], ["N", "4c", 0.3717, 0.25, 0.0041], ["N", "8d", 0.1017, 0.5449, 0.1841], ["H", "4c", 0.1553, 0.25, 0.3933], ["H", "8d", 0.0421, 0.5627, 0.3224], ["H", "8d", 0.1515, 0.5612, 0.046]], "relaxed_in": "r²SCAN+rVV10", "starting_structure": "a measured one from the Crystallography Open Database"}, "ground_state": {"method": "r²SCAN+rVV10", "program": "dft", "energy_above_hull_meV_per_atom": 424, "magnetic_order": "antiferromagnetic"}, "notes_on_the_results": {"notes": ["Those differ slightly, which adds to the error of any difference between the runs, and can by itself fail a check.", "One of the crystal's layers was to be taken out into vacuum, but the free layer's band gap or moments differ so much from the crystal's that its magnetic electrons may have settled in another state, so the two energies aren't compared."]}, "run_times": {"this_calculation": ["r²SCAN+rVV10 single point, 2 runs (spin-polarised): 35 s (76 atoms, 6 k-points, cell with vacuum) and 48 s (152 atoms, 12 k-points) on 16 vCPUs (AMD EPYC).", "r²SCAN+rVV10 single point (76 atoms, 6 k-points, spin-polarised, cell with vacuum): 11 min on 16 vCPUs (AMD EPYC).", "Together these used 3.3 vCPU-hours."]}}